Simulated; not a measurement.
{"fragment": "CHCCHCCHCHO", "formula": "C6H4O", "face": "Ru(0001)", "about": "Part of a network of reactions for the thermal atomic layer deposition of Ru on itself. The slab was cut from the crystal at rev-vdW-DF2's lattice (a = 2.711, c = 4.276 Å), and is 6.4 Å thick, with its lowest 50% of atoms held. In rev-vdW-DF2's tests of this slab with Cl, CO and an adatom, a finer k-mesh than the energies' moved an energy of adsorption by up to 0.01 eV (0.5%), a wider cell (where the site was the same) by 0.01 eV (0.6%), and more held layers by 0.07 eV (3.3%), where the percentages are of those energies' mean size.", "method": "Plane-wave PAW DFT. rev-vdW-DF2 made the structures and vibrations, from starts that learned potentials proposed, and r²SCAN+rVV10, optB88-vdW and RPBE are single points on those structures. optB88-vdW is close kin to rev-vdW-DF2, so their agreement shows little, and RPBE has no dispersion, so it binds large fragments too weakly. A star marks what is adsorbed. Each fragment is alone in its cell on a clean face, where a film that grows is crowded and rough. Energies are electronic, with no zero-point energy unless they say so. The slab is Ru64, with its lowest 32 atoms held, in a cell of 1.02 nm² by 22.5 Å, with a dipole correction. Its k-mesh is 2×2 shifted for structures and 3×3 shifted for energies, which are extrapolated from a Gaussian smearing of 0.2 eV. Each energy had a search for lower electronic states. rev-vdW-DF2's also tested for a magnet, and the other methods have spin only where it found one. Free molecules and solids were relaxed in rev-vdW-DF2 too, in cells and meshes of their own, and each method has one cutoff for them and the slab. Atoms count as bonded within 1.22 times the sum of their covalent radii plus 0.1 Å, and hollows of different stacking aren't told apart. Wavenumbers are with the slab held still, so by the reduced mass the stretch of a bond to one of its atoms is too low, by up to about half where that atom is much the lighter.", "search": "The learned potential PET-MAD relaxed 112 starts, which were made by docking it at random sites. It then tried 96 changes to the lowest. Another learned potential relaxed 144 more starts. DFT relaxed 5 of the proposed structures.", "known_errors": ["Against 9 binding energies of H, O and small molecules on Ru, Rh and Ir, derived from measurements, the mean absolute error was 0.33 eV (29% of the mean size) in rev-vdW-DF2, 0.49 (43%) in r²SCAN+rVV10, 0.33 (29%) in optB88-vdW and 0.29 (25%) in RPBE. In rev-vdW-DF2, all of them were too strong. RPBE's error is mostly that of NH₃ and two alkanes, which it binds too weakly or not at all. In rev-vdW-DF2, 7 differences between them of over 0.2 eV (0.61 on average) were 25% off, and 100% had the right sign. So rev-vdW-DF2 missed our pass mark (0.2 eV and 25%, with differences under 50% off and 85% right in sign). Trends between faces are barely tested. No measured case had a halogen, a precursor or a large ligand, or was on Mo or a compound.", "A random 75 early fragments were searched again, about three times as hard and from another seed. In rev-vdW-DF2 that found a state over 0.1 eV lower (3% of a mean formation energy) in 6 of them, by at most 0.8 eV. The larger ones among them had had about 50 to 65 starts on PET-MAD, where later ones have 112."], "first_starts_that_became_something_else_on_PET-MAD": {"CHCCHCCHCO* + H*": 2}, "adsorption_energy_eV": {"reaction": "CHCCHCCHCHO(g) → CHCCHCCHCHO*", "rev-vdW-DF2": -6.42, "r²SCAN+rVV10": -7.12, "optB88-vdW": -5.99, "RPBE": -4.21, "range": "2.91 eV, 49% of their mean size (1.13 eV without RPBE)", "signs": "agree"}, "formation_energy_eV": {"reaction": "6 CH4(g) + H2O(g) → CHCCHCCHCHO* + 11 H2(g)", "rev-vdW-DF2": 5.22, "r²SCAN+rVV10": 5.79, "optB88-vdW": 5.45, "RPBE": 7.87, "range": "2.65 eV, 44% of their mean size (0.57 eV without RPBE)", "signs": "agree"}, "desorption": {"about": "Whole, by detailed balance with an ideal gas, assuming that every collision sticks with no barrier, on 15 sites a nm². It may react sooner. The adsorbate's atoms vibrate harmonically on a rigid slab, with imaginary modes and those under 50 cm⁻¹ raised to that, which understates the entropy of what is loosely bound.", "°C": [200, 300, 400], "rev-vdW-DF2_zero_point_change_on_adsorbing_eV": -0.01, "free_energy_of_adsorption_at_10_Pa_eV": {"rev-vdW-DF2": [-4.8, -4.45, -4.1], "r²SCAN+rVV10": [-5.51, -5.15, -4.81], "optB88-vdW": [-4.37, -4.02, -3.67], "RPBE": [-2.59, -2.24, -1.89]}, "log10_rate_constant_per_s": {"rev-vdW-DF2": [-47.2, -35.2, -26.8], "r²SCAN+rVV10": [-54.7, -41.4, -32.1], "optB88-vdW": [-42.6, -31.5, -23.6], "RPBE": [-23.7, -15.8, -10.3], "range": [31.0, 25.6, 21.8], "range_without_RPBE": [12.1, 9.9, 8.5]}}, "in_rev-vdW-DF2": {"bonded": "C to 2 Ru (×2); C to 1 Ru (×2); C to 3 Ru (×2); H to 1 Ru; O to 1 Ru", "bonds_to_the_slab_Å": {"C1–Ru(s)": [2.07, 2.26], "C3–Ru(s)": [2.04, 2.23], "C4–Ru(s)": [2.24], "C6–Ru(s)": [2.1, 2.41, 2.42], "C7–Ru(s)": [2.19], "C9–Ru(s)": [2.31, 2.35, 2.51], "H10–Ru(s)": [1.87], "O11–Ru(s)": [2.1]}, "own_bonds_Å": {"C1–C3": 1.39, "C3–C4": 1.42, "C4–C6": 1.45, "C6–C7": 1.45, "C7–C9": 1.45, "C9–H10": 1.2, "C9–O11": 1.31}, "bader_charge_e": -1.32, "bader_charges_e": {"C1": -0.31, "C3": -0.31, "C4": -0.06, "C6": -0.25, "C7": -0.11, "C9": 0.52, "O11": -1.03}, "work_function_eV": {"clean": 5.3, "with_it": 4.76}, "d_band_centre_of_the_bonded_atoms_when_clean_eV": -1.46, "largest_move_of_a_slab_atom_Å": 0.11, "wavenumbers_cm-1": "120 149 229 249 278 301 368 381 404 440 454 463 498 552 606 706 799 823 934 982 1003 1033 1095 1119 1197 1273 1327 1350 1485 1950 3001 3015 3033", "poses_and_their_eV_above_it_on_the_structures_mesh": [["C to 2 Ru (×2); C to 1 Ru (×2); C to 3 Ru (×2); H to 1 Ru; O to 1 Ru", 0.0], ["C to 3 Ru (×3); C to 1 Ru (×2); O to 1 Ru", 0.04], ["C to 3 Ru (×2); C to 1 Ru (×3); C to 2 Ru; O to 1 Ru", 0.09], ["C to 3 Ru (×3); C to 1 Ru (×3); O to 1 Ru", 0.09], ["C to 3 Ru (×3); C to 1 Ru (×3); O to 1 Ru", 0.43]], "structure_Å": "C1 0.00 0.00 1.67; H2 0.59 0.27 2.55; C3 -1.38 -0.14 1.63; C4 -2.57 -0.65 2.20; H5 -2.53 -1.38 3.02; C6 -3.84 -0.17 1.70; C7 -5.05 -0.81 2.16; H8 -5.01 -1.66 2.86; C9 -6.36 -0.31 1.80; H10 -6.42 0.89 1.86; O11 -7.47 -0.95 2.08; Ru(s) 0.28 -1.25 0.04; Ru(s) -1.11 1.16 0.08; Ru(s) -2.46 -1.29 0.06; Ru(s) -5.17 -1.27 0.02; Ru(s) -3.82 1.14 0.06; Ru(s) -7.88 -1.26 0.05; Ru(s) -6.54 1.14 0.01"}, "run_times": ["a search for a fragment's poses with the learned potential PET-MAD (75 atoms): 494 s on 16 vCPUs (AMD EPYC).", "relaxations with a learned potential, and not DFT (75 atoms): 22 s on one shared H100.", "rev-vdW-DF2 relaxation of a slab, 6 runs (64 to 75 atoms): 29 to 130 s each on 16 vCPUs (AMD EPYC).", "rev-vdW-DF2 single point on a slab, with a search for lower electronic states, 4 runs (64 to 75 atoms): 16 to 310 s each on 16 vCPUs (AMD EPYC).", "r²SCAN+rVV10 single point on a slab, with a search for lower electronic states, 2 runs (64 to 75 atoms): 115 to 130 s each on 16 vCPUs (AMD EPYC).", "optB88-vdW single point on a slab, with a search for lower electronic states, 2 runs (64 to 75 atoms): 32 to 42 s each on 16 vCPUs (AMD EPYC).", "RPBE single point on a slab, with a search for lower electronic states, 2 runs (64 to 75 atoms): 24 to 59 s each on 16 vCPUs (AMD EPYC).", "rev-vdW-DF2 force constants of an adsorbate by finite differences in the DFT code, 2 runs (75 atoms): 312 to 442 s each on 16 vCPUs (AMD EPYC)."]}